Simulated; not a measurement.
{"formula": "BaCaFeF7", "space_group": "P2/c", "property": "electric field gradients and quadrupole couplings", "method": {"name": "r²SCAN+U (U = 2.5 eV on Fe)", "program": "dft", "known_error": "In our tests on 74 crystals, none a known magnet or with a U, 83 quadrupole couplings lay typically 10% from the measured ones, but small ones can be far off, and in four salts with nearly degenerate d orbitals Fe's Mössbauer splittings were mostly 1.6 to 3 times too large."}, "notes": ["The gradients are for atoms at rest. Vzz is the tensor's principal value of largest size. A coupling is the size of eQVzz/h, for the isotope's tabulated quadrupole moment Q (Stone, IAEA, INDC(NDS)-0833, 2021). A site's number counts its element's sites in the structure's order.", "The gradients are those of the magnetic state, whose order, uneven filling of the orbitals or slight distortion can give a site a gradient or an asymmetry that the structure's symmetry forbids. Where it makes a site's atoms differ, the largest is given. An NQR line leaves out the hyperfine field of that order, which would split it.", "The remaining notes are on the crystal's structure and ground state.", "In our tests on five chlorides and bromides, the gap in r²SCAN with a U was up to 1.5 eV too narrow. We have tested no fluoride, whose gap may be several eV too narrow.", "r²SCAN+U can choose the wrong magnetic order, or give one to a crystal that really has none."], "caution": "Some of these results are doubtful; see the notes after them.", "values": {"sites": {"Ba": {"Vzz_1e21_V_per_m2": 7.68, "asymmetry": 0.37, "Vzz_axis": "at 85° to its shortest bond (to F)", "isotope": "137Ba", "quadrupole_coupling_size_MHz": 43.8, "highest_NQR_line_MHz": 22.4}, "Ca1": {"Vzz_1e21_V_per_m2": 2.36, "asymmetry": 0.08, "isotope": "43Ca", "quadrupole_coupling_size_MHz": 2.33, "highest_NQR_line_MHz": 0.5}, "Ca2": {"Vzz_1e21_V_per_m2": -2.75, "asymmetry": 0.76, "isotope": "43Ca", "quadrupole_coupling_size_MHz": 2.72, "highest_NQR_line_MHz": 0.547}, "Fe": {"Vzz_1e21_V_per_m2": -1.7, "asymmetry": 0.96}, "F1": {"Vzz_1e21_V_per_m2": 4.88, "asymmetry": 0.19}, "F2": {"Vzz_1e21_V_per_m2": 4.09, "asymmetry": 0.22}, "F3": {"Vzz_1e21_V_per_m2": -2.33, "asymmetry": 0.19}, "F4": {"Vzz_1e21_V_per_m2": 5.11, "asymmetry": 0.15}, "F5": {"Vzz_1e21_V_per_m2": 5.06, "asymmetry": 0.21}, "F6": {"Vzz_1e21_V_per_m2": 5.54, "asymmetry": 0.27}, "F7": {"Vzz_1e21_V_per_m2": 6.0, "asymmetry": 0.31}}}, "structure": {"cell": {"a": 5.428, "b": 5.435, "c": 19.715, "beta": 103.71}, "sites": [["Ba", "4g", 0.1785, 0.2398, 0.4309], ["Ca", "2e", 0, 0.6798, 0.25], ["Ca", "2f", 0.5, 0.2099, 0.25], ["Fe", "4g", 0.3244, 0.2265, 0.6193], ["F", "4g", 0.0035, 0.2846, 0.9439], ["F", "4g", 0.1496, 0.0207, 0.6777], ["F", "4g", 0.24, 0.3795, 0.3102], ["F", "4g", 0.2474, 0.4971, 0.6756], ["F", "4g", 0.3412, 0.0631, 0.0632], ["F", "4g", 0.3696, 0.1218, 0.8146], ["F", "4g", 0.4778, 0.4061, 0.5596]], "relaxed_in": "r²SCAN+U (U = 2.5 eV on Fe)", "starting_structure": "a guess, made by putting other elements into another crystal's structure, and relaxing or resizing it with learned potentials"}, "ground_state": {"method": "r²SCAN+U", "program": "dft", "energy_above_hull_meV_per_atom": 3, "magnetic_order": "antiferromagnetic"}, "notes_on_the_results": {"notes": ["Where the asymmetry is near 1, Vzz's sign and axis say little."]}, "run_times": {"this_property": ["r²SCAN+U single point with electric field gradients (40 atoms, 80 k-points, spin-polarised): 1.9 min on 16 vCPUs (AMD EPYC)."]}}